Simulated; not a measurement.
{"material": "amorphous In₁₄Sb₁₀Te₇₆", "family": "infrared chalcogenide glasses", "design": {"base": "Te", "second": "In", "second_percent": 14, "third": "Sb", "third_percent": 10, "fourth": null, "fourth_percent": 0}, "nominal_atomic_percent": {"In": 14.0, "Sb": 10.0, "Te": 76.0}, "method": "One cell of this glass. A learned potential (a NEP) made a melt of about 100 atoms at 1400 K. The DFT code then cooled it on r²SCAN+rVV10's own forces, from 1200 to 300 K at 14 K/ps under 0.3 GPa, at Γ, with large-core PAW datasets, a cutoff of 300 eV, a smearing of 0.15 eV, steps of 12 fs and a loose convergence of the electrons. It then relaxed the atoms and the volume at 0 K, with its usual datasets. One cell's values scatter about the glass's. The load was chosen to bring six trial glasses near their measured densities when a learned potential cooled them. So fast a quench leaves more disorder than a real glass has, and the composition may really crystallise or unmix. The DFT code calculated the cells in r²SCAN+rVV10 at Γ, without spin. A cell counts as relaxed if no force is over 0.15 eV/Å. A learned potential proposes how the ions follow a strain or a field, and directions in which it slides are pinned. That can leave one cell's modulus a fifth too high. The moduli are Voigt's averages, an upper bound. Neighbours are counted within 0.4 Å of the sum of their covalent radii but not across four-membered rings, and their means are over the atoms. The mean bond length averages each kind of bond's median. The formation energy is from the elements' crystals, in the same build and at the same cutoff but on their own k-meshes, with no correction. The electrons' responses are plain r²SCAN's. ε∞ and the Born charges are by perturbation theory, on a shifted 2×2×2 mesh. The spectrum is the DFT code's, of independent electrons on a 2×2×2 mesh, with the empty bands raised by HSE06's shift. Tauc's line is fitted where α is 100,000 to 400,000 per cm. The index is at 1550 nm, from that spectrum alone. The index leaves out the defects' absorption, below the Tauc gap or under 0.25 eV in r²SCAN. From that cut up to the foot of the range of Tauc's fit, or to 0.2 eV above the cut if that is higher, ε₂ is capped by a curve of Tauc's form, (1 − cut/E)², which is scaled to meet the spectrum there, so that ε₂ falls to zero with no step. That shape is a choice. The cut, and the share of ε₂ that the cap keeps, are the whole glass's. A nearly gapless cell's index can be a fifth from the others'. In plain r²SCAN this cell's gap is 0.81 eV at Γ, but 0.68 eV on the spectrum's mesh, so a gap at Γ overstates its band gap.", "check_against_measurements": "None of these values has been checked against measurements.", "atoms_in_the_cell": {"In": 14, "Sb": 10, "Te": 76}, "density_g_per_cm3": 5.65, "youngs_modulus_gpa": null, "mean_coordination": 2.72, "mean_bond_length_angstrom": 2.844, "formation_energy_ev_per_atom": -0.074, "static_dielectric_constant": 28.104, "refractive_index": 4.01, "tauc_gap_ev": 0.9, "bulk_modulus_gpa": null, "shear_modulus_gpa": null, "electronic_dielectric_constant": 14.504, "hse06_gap_between_levels_at_gamma_ev": 1.104, "failures": [], "structure_relaxed_by_dft": {"cubic_cell_side_angstrom": 15.44, "positions_angstrom": {"In": [[12.904, 4.923, 1.132], [1.639, 3.61, 0.216], [5.837, 0.673, 4.904], [8.675, 0.043, 15.04], [3.362, 10.439, 9.356], [9.133, 8.883, 7.893], [3.816, 6.657, 11.554], [9.896, 2.608, 1.606], [3.827, 4.378, 4.004], [6.924, 10.606, 11.491], [4.048, 7.984, 6.616], [10.03, 12.276, 3.944], [5.819, 2.427, 0.655], [14.373, 11.486, 7.516]], "Sb": [[14.26, 13.82, 4.086], [11.015, 1.219, 12.094], [2.187, 10.858, 0.916], [14.78, 14.83, 11.644], [14.226, 9.333, 14.994], [1.977, 14.926, 5.564], [0.247, 12.049, 11.228], [6.036, 9.601, 2.943], [13.873, 1.297, 8.31], [9.247, 4.857, 8.026]], "Te": [[3.474, 8.939, 3.914], [0.036, 2.445, 6.206], [1.412, 9.375, 13.992], [1.284, 1.502, 13.893], [0.516, 6.196, 3.303], [9.986, 4.501, 3.734], [3.006, 4.299, 6.703], [7.047, 2.688, 8.044], [15.097, 7.861, 11.049], [1.155, 5.675, 12.233], [4.928, 15.216, 0.433], [13.066, 2.99, 12.934], [4.225, 4.623, 15.219], [3.476, 12.58, 4.712], [2.459, 0.322, 2.903], [13.241, 13.972, 6.724], [11.099, 7.178, 9.079], [8.9, 10.684, 1.892], [10.893, 6.577, 0.056], [13.489, 10.686, 10.062], [7.987, 1.502, 10.44], [3.625, 6.543, 2.079], [12.521, 2.21, 0.641], [1.002, 3.482, 10.394], [3.873, 1.229, 13.045], [4.297, 11.695, 11.735], [4.968, 10.987, 0.651], [8.655, 0.164, 2.393], [13.592, 3.772, 10.193], [1.361, 6.516, 6.125], [13.604, 11.824, 13.712], [0.38, 10.211, 5.482], [11.212, 2.847, 7.573], [8.27, 6.84, 11.901], [13.704, 1.623, 4.208], [11.157, 14.739, 14.087], [14.761, 13.49, 0.175], [6.032, 6.054, 6.236], [8.265, 2.942, 14.712], [5.519, 10.307, 7.582], [8.959, 12.463, 11.772], [7.298, 14.3, 9.571], [4.002, 0.772, 7.016], [7.991, 7.927, 5.482], [7.231, 8.898, 13.71], [1.974, 13.333, 15.014], [8.182, 0.611, 6.52], [1.543, 12.434, 8.616], [14.0, 10.924, 3.548], [6.531, 6.969, 1.927], [6.602, 14.098, 13.911], [12.212, 7.654, 4.904], [13.246, 5.139, 3.997], [0.848, 0.421, 9.429], [10.939, 1.394, 5.216], [5.9, 13.574, 3.663], [12.294, 14.756, 10.362], [10.988, 11.434, 0.184], [13.316, 7.467, 7.412], [9.596, 4.282, 10.708], [6.225, 3.059, 3.433], [4.61, 13.804, 9.762], [11.775, 14.199, 2.813], [6.849, 8.434, 9.611], [5.711, 4.676, 11.195], [3.958, 2.593, 10.532], [2.558, 7.775, 9.215], [1.492, 2.958, 3.012], [10.241, 10.359, 13.214], [11.706, 10.738, 5.714], [9.935, 11.549, 7.896], [13.091, 7.739, 12.96], [4.426, 8.417, 13.635], [7.885, 12.676, 5.726], [9.622, 7.032, 2.528], [15.378, 5.872, 0.255]]}}, "notes_on_the_results": {"why_null": "Values of youngs_modulus_gpa, bulk_modulus_gpa and shear_modulus_gpa that aren't known to be sound are left out."}, "run_times": ["melt and quench on a learned NEP in LAMMPS, and an anneal on PET-MAD-S 1.6, of which only 4 hot melts are used here, 6 runs (100 atoms): 1,204 to 1,261 s each on 4 vCPUs (AMD EPYC).", "r²SCAN+rVV10 dynamics in the DFT code, for one of a quench's four stages, 16 runs (100 atoms): 165 to 247 s each on one H100.", "r²SCAN+rVV10 relaxation, 4 runs (100 atoms): 68 to 172 s each on 8 vCPUs (AMD EPYC).", "r²SCAN optical spectrum and HSE06 levels in the DFT code, 4 runs (100 atoms): 156 to 305 s each on 16 vCPUs (AMD EPYC, Intel Xeon).", "r²SCAN+rVV10 elastic constants in the DFT code, with the ions' moves proposed by the learned potential PET-MAD-S 1.6, 4 runs (100 atoms): 191 to 311 s each on 16 vCPUs (AMD EPYC).", "r²SCAN response to a field in the DFT code, 4 runs (100 atoms): 26 to 39 s each on one H100.", "r²SCAN+rVV10 force constants in the DFT code, along moves proposed by the learned potential PET-MAD-S 1.6, 4 runs (100 atoms): 116 to 214 s each on 16 vCPUs (AMD EPYC, Intel Xeon)."]}